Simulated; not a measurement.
{"formula": "MnV4O12", "space_group": "C2", "property": "magnetic ordering temperature, exchange couplings and magnons", "method": {"name": "r²SCAN+U (U = 1.7 eV on Mn and 1 eV on V) fit to collinear orders' energies, with a classical Monte Carlo", "program": "The DFT code and UppASD 6.0.2", "known_error": "On oxides and fluorides with a U it was mostly too low, and came within a quarter of the measured ordering temperature for 7 of 9 in our first test but only 1 of 11 in a second, where it gave 0.1 to 2 times the measured one, and it was far too high for a ferromagnetic iodide."}, "notes": ["The couplings are from the energies of collinear orders, with the relaxed crystal held. 10 runs were made, in cells of up to 34 atoms. The k-meshes have 24 points.", "The magnons are from linear spin-wave theory without anisotropy.", "The Curie–Weiss temperature is much rougher than an ordering temperature, and can have the wrong sign where couplings compete.", "A coupling's neighbours are the number of such pairs that an atom of its first site has, on average.", "With the same couplings, quantum spins S would have mean-field and Curie–Weiss temperatures (S + 1)/S times as large as these classical ones.", "With a U the couplings and magnons may still be too strong. Classical spins order too low, which can hide that in the temperature.", "The remaining notes are on the crystal's structure and ground state.", "In our tests on oxides, the gap in r²SCAN with a U missed measured ones by 0.5 eV on average, and was about as often too wide as too narrow.", "r²SCAN+U can choose the wrong magnetic order, or give one to a crystal that really has none."], "values": {"neel_temperature_K": 3.3, "mean_field_temperature_K": 4.6, "curie_weiss_temperature_K": -3.0, "model_keeps_the_order": true, "magnon_bandwidth_meV": 0.93, "fastest_magnon_speed_km_per_s": 0.49, "slowest_magnon_speed_km_per_s": 0.29, "mean_spins_with_what_they_induce_μB": {"Mn": 3.0}, "chief_couplings": [{"pair": "Mn–Mn", "distance_Å": 5.88, "neighbours": 2, "spins": "parallel", "J_meV": 0.1}, {"pair": "Mn–Mn", "distance_Å": 6.48, "neighbours": 4, "spins": "opposed", "J_meV": -0.23}, {"pair": "Mn–Mn", "distance_Å": 7.56, "neighbours": 4, "spins": "opposed", "J_meV": -0.02}, {"pair": "Mn–Mn", "distance_Å": 8.48, "neighbours": 2, "spins": "parallel", "J_meV": 0.0}]}, "structure": {"cell": {"a": 9.809, "b": 8.482, "c": 5.883, "beta": 109.69}, "sites": [["Mn", "2a", 0, 0.0056, 0], ["V", "4c", 0.1993, 0.6686, 0.983], ["V", "4c", 0.2201, 0.4902, 0.5095], ["O", "4c", 0.0997, 0.0054, 0.3308], ["O", "4c", 0.1208, 0.1702, 0.9538], ["O", "4c", 0.1307, 0.5763, 0.7022], ["O", "4c", 0.1318, 0.8544, 0.9602], ["O", "4c", 0.156, 0.5621, 0.2002], ["O", "4c", 0.1826, 0.3075, 0.4928]], "relaxed_in": "r²SCAN+U (U = 1.7 eV on Mn and 1 eV on V)", "starting_structure": "a calculated one from the Materials Project"}, "ground_state": {"method": "r²SCAN+U", "program": "dft", "energy_above_hull_meV_per_atom": 66, "magnetic_order": "antiferromagnetic"}, "notes_on_the_results": {"notes": ["They are fitted to E = −Σ J e·e over pairs of unit vectors, so a positive J favours parallel spins. There are 4 couplings, out to 8.5 Å, which take in those of longer bonds. The fit misses the energies by 0.00 meV per spin, where those energies span 1.1 meV per spin.", "All of one atom's couplings add up to: Mn +1.19 meV. In such a sum each counts as positive where it favours this order. In the model, parallel spins lie 0.98 meV per spin above this order, with the structure held.", "In the model this order is stable against every small turn, so no spiral, canting or other order lies lower."]}, "run_times": {"this_property": ["r²SCAN+U single point, 10 runs (34 atoms, 24 k-points, spin-polarised): 11 to 35 s each on 16 vCPUs (AMD EPYC), summing to 3.4 min.", "UppASD, classical Heisenberg Monte Carlo temperature scan with the model's ground state and spin waves (2 spins and 12 couplings per cell, supercells of some thousands of spins): 25 s on 16 vCPUs (AMD EPYC).", "Together these used 61 vCPU-minutes."]}}